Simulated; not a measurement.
{"formula": "K2TlInI4", "space_group": "P2/m", "property": "electric field gradients and quadrupole couplings", "method": {"name": "r²SCAN+rVV10", "program": "dft", "known_error": "In our tests on 74 crystals, 83 quadrupole couplings of various elements lay typically 10% from the measured ones, and within 25% four times in five, though small ones can be far off."}, "notes": ["The gradients are for atoms at rest. Vzz is the tensor's principal value of largest size. A coupling is the size of eQVzz/h, for the isotope's tabulated quadrupole moment Q (Stone, IAEA, INDC(NDS)-0833, 2021). A site's number counts its element's sites in the structure's order.", "Spin–orbit coupling is left out, which can move the gradients at and beside Tl, In and I. In our tests it moved some heavy elements' by next to nothing, and Bi's in Bi₂Se₃ by over half.", "We haven't compared a gradient at Tl with measurement, so the known error doesn't cover it.", "The remaining notes are on the crystal's structure and ground state.", "Without spin–orbit coupling, the gap in r²SCAN+rVV10 of a halide of Tl or Pb is typically about 10% too narrow.", "With spin–orbit coupling a gap in r²SCAN+rVV10 is usually too narrow, so it needn't be nearer the real one than the gap without."], "structure": {"cell": {"a": 8.519, "b": 4.92, "c": 8.602, "beta": 109.29}, "sites": [["K", "1a", 0, 0, 0], ["K", "1e", 0.5, 0.5, 0], ["Tl", "1f", 0, 0.5, 0.5], ["In", "1g", 0.5, 0, 0.5], ["I", "2m", 0.2512, 0, 0.7507], ["I", "2n", 0.2509, 0.5, 0.2499]], "relaxed_in": "r²SCAN+rVV10", "starting_structure": "a calculated one from the Alexandria database"}, "values": {"sites": {"K1": {"Vzz_1e21_V_per_m2": -0.08, "asymmetry": 0.29, "isotope": "39K", "quadrupole_coupling_size_MHz": 0.117, "highest_NQR_line_MHz": 0.059}, "K2": {"Vzz_1e21_V_per_m2": -0.093, "asymmetry": 0.3, "isotope": "39K", "quadrupole_coupling_size_MHz": 0.136, "highest_NQR_line_MHz": 0.069}, "Tl": {"Vzz_1e21_V_per_m2": -0.191, "asymmetry": 0.19}, "In": {"Vzz_1e21_V_per_m2": -0.075, "asymmetry": 0.41, "isotope": "115In", "quadrupole_coupling_size_MHz": 1.41, "highest_NQR_line_MHz": 0.231}, "I1": {"Vzz_1e21_V_per_m2": 1.3, "asymmetry": 0.4, "Vzz_axis": "along c", "isotope": "127I", "quadrupole_coupling_size_MHz": 21.6, "highest_NQR_line_MHz": 6.3}, "I2": {"Vzz_1e21_V_per_m2": 1.26, "asymmetry": 0.75, "Vzz_axis": "at 48° to its shortest bond (to In)", "isotope": "127I", "quadrupole_coupling_size_MHz": 20.9, "highest_NQR_line_MHz": 5.77}}}, "ground_state": {"method": "r²SCAN+rVV10", "program": "dft", "energy_above_hull_meV_per_atom": 29, "magnetic_order": "none"}, "notes_on_the_results": {"notes": ["By Löwdin's projections, I1's p orbital along the axis of Vzz holds 1.83 electrons, and the two across it 1.83 each on average; I2's p orbital along the axis of Vzz holds 1.83 electrons, and the two across it 1.83 each on average. These counts move charge from anions to cations, so they compare only between sites with like neighbours, and to about 0.03 electron. In our tests an imbalance of under 0.2 electron followed the gradient poorly."]}, "run_times": {"this_property": ["r²SCAN+rVV10 single point with electric field gradients (8 atoms, 120 k-points): 28 s on 4 vCPUs (Intel Xeon).", "r²SCAN+rVV10 single point (8 atoms, 120 k-points): 36 s on 4 vCPUs (Intel Xeon).", "Together these used 4.3 vCPU-minutes."]}}